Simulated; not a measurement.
{"formula": "La4Mg3", "space_group": "I4/mmm", "property": "relaxed structure and formation energy", "method": {"name": "r²SCAN", "program": "dft", "known_error": "On alloys and other crystals with few anions or none in our tests, it missed measured formation enthalpies by 0.05 eV per atom and volumes by 1.5% on average. Its competing phases and elements may have used any of our builds. Put on one zero, their energies agreed within 0.13 meV per atom in nine of ten, but about one magnetic run in fifty ended in another state."}, "notes": ["A learned potential took the relaxation's first steps, and DFT finished it. No distortion of lower symmetry was looked for, except any that an order of spins or orbitals brings, so the crystal may be unstable against one.", "The hull is built from a list of measured and predicted phases of these elements, in the same method. Most of those were relaxed by a learned potential and then loosely by DFT, which in a few left the potential's cell as it was.", "The states at the Fermi level are averaged over about 0.1 eV.", "A label such as La1 counts that element's sites, in the structure's order.", "The formation energy is relative to double hcp La and hcp Mg.", "Our list of phases has no other structure of this formula, so none was compared."], "structure": {"cell": {"a": 3.601, "c": 34.423}, "sites": [["La", "4e", 0, 0, 0.1528], ["La", "4e", 0, 0, 0.4301], ["Mg", "2a", 0, 0, 0], ["Mg", "4e", 0, 0, 0.2758]], "relaxed_in": "r²SCAN", "before_relaxation": {"source": "a calculated one from the Alexandria database", "space_group": "I4/mmm", "cell": {"a": 3.625, "c": 33.846}, "sites": [["La", "4e", 0, 0, 0.1518], ["La", "4e", 0, 0, 0.4298], ["Mg", "2a", 0, 0, 0], ["Mg", "4e", 0, 0, 0.2766]]}}, "values": {"formation_energy_eV_per_atom": -0.04, "energy_above_hull_meV_per_atom": 71, "cohesive_energy_eV_per_atom": 3.02, "band_gap_eV": 0.0, "states_at_fermi_level_per_eV_per_atom": 0.96, "unenhanced_sommerfeld_coefficient_mJ_per_K2_per_mol_of_atoms": 2.26, "density_g_per_cm3": 4.68, "volume_Å3_per_atom": 31.89, "magnetic_order": "none", "dimensions_of_bonding": 3, "is_polar": false, "nearest_neighbours_Å": {"Mg–Mg": 3.1, "La–Mg": 3.5}, "neighbours": {"La1": "4 Mg at 3.54 Å and 8 La (4 at 3.60 and 4 at 3.82 Å)", "La2": "4 Mg at 3.50 Å and 8 La (4 at 3.60 and 4 at 3.82 Å) [cuboctahedron]", "Mg1": "8 La at 3.50 Å and 4 Mg at 3.60 Å [cuboctahedron]", "Mg2": "8 Mg (4 at 3.10 and 4 at 3.60 Å) and 4 La at 3.54 Å [cuboctahedron]"}, "lowest_mixture_of_other_formulas": [{"formula": "LaMg", "space_group": "Pm-3m", "share_of_atoms": 0.762, "formation_energy_eV_per_atom": -0.125, "structure_is_from": "the Materials Project"}, {"formula": "La4Mg", "space_group": "I4/mmm", "share_of_atoms": 0.238, "formation_energy_eV_per_atom": -0.065, "structure_is_from": "the Materials Project"}], "energy_above_that_mixture_meV_per_atom": 71}, "notes_on_the_results": {"notes": ["No lower state came from starting with parallel or opposed spins. The first, coarse run had moments, which died in the relaxation."]}, "run_times": {"relaxation_and_ground_state": ["The learned potential PET-MAD, first guess at the structure, which DFT may not use (7 atoms): 10 s on 4 vCPUs (AMD EPYC).", "r²SCAN single point, 13 runs (7 atoms): from 9 s (169 k-points, light settings) to 42 s (169 k-points, spin-polarised, light settings) on 4 vCPUs, summing to 5.0 min.", "r²SCAN single point, 4 runs (14 atoms, 100 k-points, spin-polarised, light settings): 14 to 26 s each on 16 vCPUs (AMD EPYC), summing to 84 s.", "r²SCAN relaxation, 2 runs (7 atoms, 256 k-points, spin-polarised, 6 steps): 20 to 26 s each on 16 vCPUs (AMD EPYC).", "r²SCAN single point with band energies (7 atoms, 256 k-points, bands at 119 k-points): 27 s on 4 vCPUs (Intel Xeon).", "Together these used 57 vCPU-minutes."]}}